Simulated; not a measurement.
{"formula": "Ti2Ni9As", "space_group": "P4/mmm", "property": "optical response and colour of a metal", "method": {"name": "r²SCAN", "program": "dft", "known_error": "In our tests on 21 metals, its reflectance near 633 nm missed the measured one by 4 percentage points in the median, but by 19 to 28 in copper, TiN and AuAl₂, and in an earlier test by 38 in VN."}, "notes": ["The spectrum is that of independent particles, without local fields or spin–orbit coupling. The free electrons' damping isn't calculated, but taken as 0.1 eV. The transitions between bands are smeared by 0.1 eV, and their lifetimes, which would smooth peaks and dips, are left out.", "A reflectance is a flat surface's at normal incidence, and the colour is that of its mirror reflection in daylight. They and ε are means over polarisations. The film is free-standing and has that mean ε, and the sunlight is AM1.5G. The sphere is far smaller than the wavelength, and a value for a range is a mean over photon energy.", "The lowest plasmon is taken as the first energy at which ε₁ rises through zero with an ε₂ under 2, or under 5 if that zero is sharp. The strongest peak of energy loss can lie far higher. Over 8 eV ε₁ often grazes zero, so the plasmon can be many eV wide, and another zero could have counted. Its energy hasn't been tested against measurement."], "structure": {"cell": {"a": 3.562, "c": 10.706}, "sites": [["Ti", "2g", 0, 0, 0.3339], ["Ni", "1c", 0.5, 0.5, 0], ["Ni", "2e", 0, 0.5, 0.5], ["Ni", "2h", 0.5, 0.5, 0.3321], ["Ni", "4i", 0, 0.5, 0.1663], ["As", "1a", 0, 0, 0]], "relaxed_in": "r²SCAN", "starting_structure": "a calculated one from the Alexandria database"}, "values": {"unscreened_plasma_energy_of_free_electrons_eV": 1.92, "least_unscreened_plasma_energy_over_polarisations_eV": 1.17, "polarisation_of_plasmon_and_onset": "across c", "lowest_plasmon_eV": 15.74, "interband_onset_eV": null, "reflectance_percent": {"450 nm": 62, "550 nm": 61, "633 nm": 62, "650 nm": 63}, "permittivity_at_633_nm": {"ε1": -2.2, "ε2": 33}, "interband_ε2": {"0.5 eV": 29, "0.75 eV": 51, "1 eV": 46, "1.25 eV": 52, "1.5 eV": 59, "2 eV": 31, "3 eV": 20, "5 eV": 7.4}, "plasmonic_quality_−ε1/ε2_at_633_nm": 0.07, "colour_CIELAB": {"L*": 82, "a*": 1, "b*": -1, "C*": 1}, "sunlight_absorbed_by_an_opaque_piece_percent": 37, "daylight_through_a_10_nm_film_percent": 13, "width_of_hyperbolic_range_eV": 0.0, "absorption_of_a_small_sphere_in_water_um2_per_um3": {"400 to 700 nm": 9.7, "700 to 1350 nm": 2.4}, "mean_interband_ε2_from_800_to_2500_nm": 49}, "ground_state": {"method": "r²SCAN", "program": "dft", "energy_above_hull_meV_per_atom": 26, "magnetic_order": "none"}, "notes_on_the_results": {"notes": ["The free electrons' plasma energy is 1.92 eV (2.2 across c and 1.2 along c). The plasmon is given for light polarised across c, where the crystal conducts best. That polarisation's ε₁ first rises through zero at 0.24 eV, but with an ε₂ of 46 that is too damped to count as a plasmon. The lowest zero that is sharp, or has little loss, is the plasmon at 15.74 eV.", "Up to 8 eV, the mean ε₂ of the transitions between bands has local peaks of 51 at 0.8 eV and 68 at 1.4 eV. For light polarised across c, the ε₂ of the transitions between bands is already over 1 at 0.3 eV, the lowest energy that is looked at, so no onset is given. A clear window, in which it stays under 1 just above the plasmon, is looked for only where the plasmon lies under 5 eV.", "At 633 nm, by axis, ε is −4.4 + 35i across c and 2.3 + 29i along c. Depending on the polarisation, it reflects 64% across c and 58% along c, a contrast of 6 points.", "The absorption of a small sphere of it in water has no strong, clear peak between 0.5 and 5 eV, but rises to 72 μm² per μm³ by 5 eV. The sphere's plasmon needs ε₁ near −3.5 and a small ε₂.", "From 1.45 eV to 1.85 eV, ε₁ is negative for one polarisation and positive for another, and that is the widest of several such stretches. But to count as hyperbolic it has to be larger in size than ε₂ in both, and no such range is 0.05 eV wide. Within that stretch it comes nearest at 1.50 eV, where ε is 7.4 + 57i across c and −8.6 + 64i along c."]}, "run_times": {"this_property": ["r²SCAN single point with independent-particle optics (12 atoms, 432 k-points, 202 bands, k·p interpolation between the k-points): 4.1 min on 4 vCPUs (AMD EPYC)."]}}